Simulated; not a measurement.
{"formula": "ZrTa2NbB4", "space_group": "Pmm2", "property": "orbital make-up of the electronic states", "method": {"name": "r²SCAN, with Löwdin's projections of the states", "program": "our DFT code", "known_error": "In our tests on 61 crystals, our DFT code and VASP agreed within 0.05 eV on a centre and 1 point on a share nine times in ten, but another choice of orbitals often changes a share by 10 to 60% of itself, and typically moves a centre by 0.1 eV, or by 0.3 for an early metal's d and 0.7 for a metal's p."}, "notes": ["Our DFT code projects the states on free atoms' orbitals, made orthogonal by Löwdin's method, and our own script averages over energy, so counts and shares are approximate.", "A shell's centre is the mean energy of the middle 80% of its filled states, over all its element's atoms, and its marks are the means around their 10% and 90% points. Its count includes its share of the bonds, so a formally empty shell has one too.", "Energies are from the Fermi level, and states are counted down to −17 eV. A shell may have gaps between its marks, so its centre is a mean and needn't be a level. Weight in a distant band can pull a mark far out, and the centre too.", "Densities of states are of both spins, and are converged to about 5%, except beside narrow peaks and in dips. Those at the Fermi level are averaged over about 0.1 eV, so beside a steep edge they take in its tail.", "The rest of the states lies in shells that aren't named, such as most elements' outer s, or in no orbital, as between the atoms. Most metals' empty p shells aren't projected on, so their neighbours' counts and shares take in part of that weight.", "These states are calculated without spin–orbit coupling, which would split Ta 5d."], "structure": {"cell": {"a": 3.174, "b": 3.329, "c": 8.94}, "sites": [["Zr", "1a", 0, 0, 0], ["Ta", "1c", 0.5, 0, 0.2963], ["Ta", "1d", 0.5, 0.5, 0.7829], ["Nb", "1b", 0, 0.5, 0.5011], ["B", "1a", 0, 0, 0.7008], ["B", "1b", 0, 0.5, 0.2126], ["B", "1c", 0.5, 0, 0.586], ["B", "1d", 0.5, 0.5, 0.104]], "relaxed_in": "r²SCAN", "starting_structure": "a calculated one, made by putting other elements into a structure from the Materials Project or the Crystallography Open Database and relaxing it with the learned potential PET-OMat"}, "values": {"filled_shells": {"Zr 4d": {"electrons_per_atom": 3.0, "centre_eV": -2.41, "lower_mark_eV": -6.7, "upper_mark_eV": -0.6}, "Ta 5d": {"electrons_per_atom": 3.9, "centre_eV": -2.69, "lower_mark_eV": -6.9, "upper_mark_eV": -0.6}, "Nb 4d": {"electrons_per_atom": 4.1, "centre_eV": -2.88, "lower_mark_eV": -6.9, "upper_mark_eV": -0.7}, "B 2p": {"electrons_per_atom": 2.5, "centre_eV": -4.02, "lower_mark_eV": -8.1, "upper_mark_eV": -1.7}}, "states_at_the_fermi_level_per_eV_per_atom": 0.23, "mean_states_per_eV_per_atom_in_ranges_from_the_fermi_level": {"−1.5 to 0 eV": 0.44, "−0.3 to 0 eV": 0.28, "0 to 0.3 eV": 0.19, "0 to 1.5 eV": 0.24}, "shares_at_the_fermi_level_percent": {"Ta 5d": 41, "Nb 4d": 26, "Zr 4d": 18, "B 2p": 10, "the rest": 4}, "states_at_the_fermi_level_per_eV_per_atom_of_its_element": {"Zr 4d": 0.33, "Ta 5d": 0.37, "Nb 4d": 0.46, "B 2p": 0.047}}, "ground_state": {"method": "r²SCAN", "program": "our DFT code", "energy_above_hull_meV_per_atom": 26, "magnetic_order": "none"}, "notes_on_the_results": {"notes": ["Within 1.5 eV of the Fermi level the density of states, per eV and atom and averaged over about 0.1 eV, is highest (0.71) at −0.90 eV. It stays above half of that from −1.23 to −0.28 eV. Within 1.5 eV of the Fermi level it is lowest (0.14) at +0.40 eV."]}, "run_times": {"this_property": ["Our DFT code, r²SCAN single point with density of states (8 atoms, 484 k-points, 3,360-point k-mesh for the density of states): 27 s on 16 vCPUs (AMD EPYC)."]}}